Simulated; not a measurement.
{"formula": "SrIrCuGa", "space_group": "R3m", "property": "relaxed structure and formation energy", "method": {"name": "r²SCAN", "program": "our DFT code", "known_error": "On alloys and other crystals with few anions or none in our tests, it missed measured formation enthalpies by 0.05 eV per atom and volumes by 1.5% on average. Its competing phases and elements may have used any of our builds. Put on one zero, their energies agreed within 0.13 meV per atom in nine of ten, but about one magnetic run in fifty ended in another state."}, "notes": ["A learned potential took the relaxation's first steps, and DFT finished it. No distortion of lower symmetry was looked for, except any that an order of spins or orbitals brings, so the crystal may be unstable against one.", "The values with spin–orbit coupling rest on a further run, with no atom moved. All the others leave it out. In our tests on six compounds, our DFT code and VASP differed by 0.01 eV per atom on average in the coupling's effect on the formation energy.", "The hull is built from a list of measured and predicted phases of these elements, in the same method. Most of those were relaxed by a learned potential and then loosely by DFT, which in a few left the potential's cell as it was.", "In our tests the cohesive energies of 22 transition metals missed by 0.4 eV per atom on average, and a compound carries its elements' errors in proportion.", "The states at the Fermi level are averaged over about 0.1 eV.", "The formation energy is relative to fcc Sr (ferromagnetic in r²SCAN, unlike the real metal; the moments lower that metal by about 8 meV per Sr atom), fcc Ir, fcc Cu and α-Ga.", "Our list of phases has no other structure of this formula, so none was compared."], "structure": {"cell": {"a": 4.308, "c": 15.968}, "sites": [["Sr", "3a", 0, 0, 0], ["Ir", "3a", 0, 0, 0.1921], ["Cu", "3a", 0, 0, 0.8136], ["Ga", "3a", 0, 0, 0.5156]], "relaxed_in": "r²SCAN", "before_relaxation": {"source": "a calculated one from the Alexandria database", "space_group": "R3m", "cell": {"a": 4.341, "c": 16.108}, "sites": [["Sr", "3a", 0, 0, 0], ["Ir", "3a", 0, 0, 0.1937], ["Cu", "3a", 0, 0, 0.8106], ["Ga", "3a", 0, 0, 0.5158]]}}, "values": {"formation_energy_eV_per_atom": -0.401, "energy_above_hull_meV_per_atom": 58, "cohesive_energy_eV_per_atom": 4.31, "band_gap_eV": 0.0, "states_at_fermi_level_per_eV_per_atom": 0.47, "unenhanced_sommerfeld_coefficient_mJ_per_K2_per_mol_of_atoms": 1.1, "density_g_per_cm3": 8.02, "volume_Å3_per_atom": 21.38, "magnetic_order": "none", "formation_energy_with_spin_orbit_eV_per_atom": -0.389, "band_gap_with_spin_orbit_eV": 0.0, "states_at_fermi_level_with_spin_orbit_per_eV_per_atom": 0.52, "dimensions_of_bonding": 3, "is_polar": true, "nearest_neighbours_Å": {"Ir–Ga": 2.49, "Cu–Ga": 2.55, "Sr–Cu": 2.98}, "neighbours": {"Sr": "4 Cu (1 at 2.98 and 3 at 3.42 Å), 4 Ir (1 at 3.07 and 3 at 3.36 Å) and 6 Ga (3 at 3.46 and 3 at 3.83 Å)", "Ir": "3 Ga at 2.49 Å, 3 Cu at 2.59 Å and 4 Sr (1 at 3.07 and 3 at 3.36 Å)", "Cu": "3 Ga at 2.55 Å, 3 Ir at 2.59 Å and 4 Sr (1 at 2.98 and 3 at 3.42 Å)", "Ga": "3 Ir at 2.49 Å, 3 Cu at 2.55 Å and 6 Sr (3 at 3.46 and 3 at 3.83 Å)"}, "lowest_mixture_of_other_formulas": [{"formula": "SrIrGa", "space_group": "P4/nmm", "share_of_atoms": 0.635, "formation_energy_eV_per_atom": -0.608, "structure_is_from": "OQMD"}, {"formula": "SrCu13", "space_group": "Fm-3c", "share_of_atoms": 0.269, "formation_energy_eV_per_atom": -0.031, "structure_is_by_analogy": true}, {"formula": "SrIr2Ga2", "space_group": "Fddd", "share_of_atoms": 0.096, "formation_energy_eV_per_atom": -0.674, "structure_is_by_analogy": true}], "energy_above_that_mixture_meV_per_atom": 58}, "notes_on_the_results": {"notes": ["No lower state came from starting with parallel or opposed spins."]}, "run_times": {"relaxation_and_ground_state": ["The learned potential PET-MAD, first guess at the structure, which DFT may not use (4 atoms): 11 s on 4 vCPUs (AMD EPYC).", "Our DFT code, r²SCAN single point, 7 runs: from 7 s (4 atoms, 128 k-points, spin-polarised) to 25 s (8 atoms, 256 k-points, spin-polarised, light settings) on 4 vCPUs (AMD EPYC), summing to 89 s.", "Our DFT code, r²SCAN single point, 2 runs (8 atoms, spin-polarised, light settings): 16 s (224 k-points) and 17 s (256 k-points) on 16 vCPUs (AMD EPYC).", "Our DFT code, r²SCAN relaxation (4 atoms, 500 k-points, 5 steps): 17 s on 4 vCPUs (AMD EPYC).", "Our DFT code, r²SCAN relaxation (4 atoms, 2,560 k-points, 5 steps): 20 s on 16 vCPUs (AMD EPYC).", "Our DFT code, r²SCAN single point with band energies (4 atoms, 675 k-points, bands at 264 k-points): 27 s on 4 vCPUs (AMD EPYC).", "Our DFT code, r²SCAN single point with density of states (4 atoms, 2,000 k-points): 32 s on 4 vCPUs (AMD EPYC).", "Our DFT code, r²SCAN+SOC single point with density of states (4 atoms, 2,000 k-points): 25 s on 16 vCPUs (AMD EPYC).", "Together these used 33 vCPU-minutes."]}}